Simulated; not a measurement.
{"formula": "Fe13Ge3", "space_group": "Pm-3m", "property": "vacancy", "of": {"defect": "Fe vacancy", "site": ["Fe", "8g", 0.2543, 0.2543, 0.2543], "charge": 0}, "method": {"name": "r²SCAN supercell, relaxed in a fixed cell", "program": "dft", "known_error": "In 25 pure metals the vacancy's energy was 0.3 eV from the measured one on average and up to 1.1 eV off; no alloy or metallic compound was checked, and of magnetic compounds only two oxides, whose O vacancies were 0.3 and 0.9 eV too high."}, "notes": ["It is in a ferromagnetic supercell of 64 atoms that repeats every 10.0 Å.", "In the compound the chemical potential of Fe is at most its element's, and wherever it is lower, the vacancy costs less by as much.", "An element's sites are numbered in the order in which the structure lists them.", "The remaining notes are on the crystal's structure and ground state.", "r²SCAN puts the magnetic metals Cr, Fe and Co too low in energy beside many of their compounds, so one that has been made can seem unstable, most of all where that element is among its competing phases.", "r²SCAN can give a metal moments that are too large, or that the real one lacks, and can choose the wrong order."], "values": {"formation_energy_with_its_atom_put_in_its_element_eV": 0.9, "the_same_with_no_atom_moved_eV": 1.17, "element_as": "ferromagnetic bcc Fe (space group Im-3m)", "change_of_net_moment_muB": -2.2}, "structure": {"cell": {"a": 5.775}, "sites": [["Fe", "1a", 0, 0, 0], ["Fe", "1b", 0.5, 0.5, 0.5], ["Fe", "3c", 0, 0.5, 0.5], ["Fe", "8g", 0.2543, 0.2543, 0.2543], ["Ge", "3d", 0.5, 0, 0]], "relaxed_in": "r²SCAN", "starting_structure": "a calculated one from the Materials Project"}, "ground_state": {"method": "r²SCAN", "program": "dft", "energy_above_hull_meV_per_atom": 31, "magnetic_order": "ferromagnetic"}, "notes_on_the_results": {"notes": ["Of the sites that DFT relaxed, the cheapest is Fe4.", "Relaxing moves the nearest atoms: 11 Fe by between 0.05 Å inwards and 0.06 Å outwards; 3 Ge by 0.20 Å inwards on average.", "A learned potential (PET-OMat) gave DFT its first guesses, and found no other low minimum by pushing the atoms around this vacancy. Also relaxed: Fe3 from its first guess, 0.08 eV higher (its largest move is Fe's 0.13 Å); Fe3 from a pushed guess, 0.19 eV higher (its largest move is Fe's 0.74 Å and its shortest new contact is Fe–Fe at 2.83 Å); Fe1, 0.38 eV higher (its largest move is Fe's 0.08 Å). Part of that comparison is only on the relaxation's coarser k-points. A further site was relaxed only with that potential, which puts Fe2 higher, though it can misrank them."]}, "run_times": {"this_property": ["The learned potential PET-OMat, relaxations of a supercell with a vacancy (63 atoms, 4 defect positions): 48 s on 16 vCPUs (AMD EPYC).", "r²SCAN relaxation in a fixed cell, 5 runs (3×3×3 k-mesh, spin-polarised): from 43 s (63 atoms, 5 steps) to 2.0 min (63 atoms, 4 steps) on 16 vCPUs (AMD EPYC), summing to 7.7 min.", "r²SCAN single point, 6 runs (spin-polarised): from 20 s (16 atoms, 864 k-points) to 7.3 min (63 atoms, 6×6×6 k-mesh) on 16 vCPUs (AMD EPYC), summing to 13 min.", "r²SCAN single point (16 atoms, 108 k-points, spin-polarised): 12 s on 4 vCPUs (AMD EPYC).", "Together these used 5.9 vCPU-hours.", "Its runs, timed or not, include those on the perfect crystal, but not any shared ones behind its element's energy."]}}